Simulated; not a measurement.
{"formula": "Ba3Ga2N4", "space_group": "Pnna", "property": "Seebeck coefficient against doping and temperature", "of": {"carriers": "holes"}, "method": {"name": "Boltzmann equation at a constant relaxation time, on r²SCAN's bands with spin–orbit coupling", "program": "The DFT code and BoltzTraP2 26.3.1", "known_error": "In our only tests with gaps over 1 eV in r²SCAN, on three oxides and TiCoSb, whose gaps reach 2.2 eV, it fell short of all 14 measured coefficients, typically by a third. Our checks add no k-points between the lines that a note describes, so a value can occasionally be off by several times what they show, above all where many bands cross near an edge, as in a supercell."}, "notes": ["Each mass is that of one parabolic band with as many holes and the same conductivity or Seebeck coefficient.", "The values without an axis are for grains of all orientations side by side.", "While one sign of carrier conducts, the coefficient depends on how the relaxation time changes with energy, and not on its length. The second set of values has scattering in proportion to the density of states, which in doped crystals missed measurements by more, nearly always falling short, and sometimes had the wrong sign.", "Doping only moves the Fermi level in the static crystal's bands, which is crude at 10²¹ per cm³. Phonon drag and polarons are left out, and whether the crystal can be so doped or so heated isn't calculated.", "The remaining notes are on the crystal's structure and ground state.", "The gap in r²SCAN is typically 20 to 30% too narrow, by our tests."], "caution": "Some of these results are doubtful; see the notes after them.", "structure": {"cell": {"a": 6.209, "b": 10.491, "c": 10.063}, "sites": [["Ba", "4c", 0.25, 0, 0.094], ["Ba", "8e", 0.1103, 0.1557, 0.413], ["Ga", "4c", 0.25, 0, 0.7701], ["Ga", "4d", 0.6638, 0.25, 0.25], ["N", "8e", 0.0217, 0.0963, 0.6716], ["N", "8e", 0.1406, 0.647, 0.6282]], "relaxed_in": "r²SCAN", "starting_structure": "a measured one from the Crystallography Open Database"}, "values": {"net_doping_per_cm3": [1e+18, 1e+19, 1e+20, 1e+21], "seebeck_coefficient_microvolt_per_K": {"300 K": [680, 482, 286, 109], "600 K": [765, 567, 369, 178], "900 K": [814, 615, 417, 223]}, "seebeck_coefficient_with_scattering_by_density_of_states_microvolt_per_K": {"300 K": [633, 434, 238, 53], "600 K": [714, 516, 318, 126], "900 K": [767, 570, 372, 178]}, "seebeck_coefficient_by_axis_microvolt_per_K": {"a": {"300 K": [679, 480, 285, 115], "600 K": [772, 574, 377, 187], "900 K": [821, 622, 424, 230]}, "b": {"300 K": [null, null, 341, null], "600 K": [null, null, null, null], "900 K": [null, null, null, null]}, "c": {"300 K": [666, 467, 269, 77], "600 K": [733, 535, 336, 140], "900 K": [779, 581, 383, 187]}}, "conductivity_over_relaxation_time_1e18_per_ohm_m_s": {"300 K": [0.009, 0.09, 0.88, 6.7], "600 K": [0.0052, 0.052, 0.51, 4.4], "900 K": [0.0036, 0.036, 0.35, 3.2]}, "conductivity_over_relaxation_time_by_axis_1e18_per_ohm_m_s": {"a": {"300 K": [0.009, 0.089, 0.86, 6.6], "600 K": [0.0053, 0.053, 0.52, 4.5], "900 K": [0.0038, 0.038, 0.37, 3.4]}, "b": {"300 K": [null, null, 0.42, null], "600 K": [null, null, null, null], "900 K": [null, null, null, null]}, "c": {"300 K": [0.014, 0.14, 1.3, 9.2], "600 K": [0.0066, 0.066, 0.65, 5.0], "900 K": [0.0039, 0.039, 0.38, 3.2]}}, "fermi_level_below_the_valence_band_top_eV": {"300 K": [-0.15, -0.09, -0.03, 0.05], "600 K": [-0.36, -0.24, -0.12, 0.01], "900 K": [-0.6, -0.42, -0.24, -0.05]}, "conductivity_mass_in_electron_masses": {"300 K": [3.1, 3.1, 3.2, 4.2], "600 K": [5.4, 5.4, 5.5, 6.4], "900 K": [7.9, 7.9, 8.0, 8.8]}, "seebeck_mass_in_electron_masses": {"300 K": [4.3, 4.2, 4.2, 4.0], "600 K": [4.1, 4.1, 4.1, 4.0], "900 K": [4.0, 4.0, 4.0, 3.9]}, "highest_power_factor_over_relaxation_time_1e10_W_per_m_K2_s": {"300 K": 9.6, "600 K": 14, "900 K": 16}, "doping_at_that_power_factor_per_cm3": {"300 K": 4e+20, "600 K": 9e+20, "900 K": 1e+21}, "seebeck_coefficient_at_that_power_factor_microvolt_per_K": {"300 K": 174, "600 K": 187, "900 K": 223}, "gap_of_these_bands_eV": 2.03}, "ground_state": {"method": "r²SCAN", "program": "dft", "energy_above_hull_meV_per_atom": 0, "magnetic_order": "none"}, "notes_on_the_results": {"notes": ["The bands have a gap of 2.03 eV, against a gap of 2.03 eV without spin–orbit coupling.", "Within 0.3 eV of their top, the valence bands have maxima at the zone-boundary point k = (0, 0.5, 0.5) (one valley, shared by 2 bands), at a point near k = (0.13, 0.5, 0.5) (2 valleys, 0.11 eV lower), at a point near k = (0.1, 0.36, 0.5) (2 valleys, 0.12 eV lower), at the zone-boundary point k = (0.5, 0, 0.5) (one valley, 0.17 eV lower) and further off at other points. Here k is in the reciprocal axes of the conventional cell. Valleys with a barrier of under 15 meV between them count as one. Where two bands cross, the interpolation can make the crossing look like a valley.", "The sums count the calculated bands' states within 1.2 eV of the band edges, with BoltzTraP2's limit on the Fermi function's argument (fd._FD_XMAX) set to 60. For the second set, our script finds the mean squared velocity at each energy in bins of 0.005 meV, on up to eight randomly shifted k-meshes.", "BoltzTraP2 interpolated the bands from 450 k-points that symmetry leaves distinct, and misses further points near the edges by about 2 meV. The crystal's lattice planes lie up to 10.5 Å apart, so each k-point near a band edge was put on a line of 16 across the zone, at right angles to those planes. As a check, the sums were repeated with lines of half as many, and with a Fourier series that is smoother from one line to the next, each time with other random shifts. That changes the given tables of Seebeck coefficients and conductivities by 5% or less, with a coefficient's size taken as at least 86 μV/K and at most 500. Any that it changes by over 5%, or doesn't give, is null, as is an axis's coefficient wherever its conductivity is. So is any mass or power factor that rests on one, or itself changes by over 10%, or whose best doping isn't settled.", "The highest power factor is sought among the dopings of 10¹⁷ to 10²¹ per cm³ that give the coefficient the carriers' own sign, and leave the Fermi level within 0.5 eV of the gap. At 900 K it is still rising at one of those limits."]}, "run_times": {"this_property": ["r²SCAN+SOC single point with band energies, 3 runs (36 atoms, 16 k-points): from 44 s (bands at 18 k-points) to 2.3 min (bands at 78 k-points) on 16 vCPUs (AMD EPYC), summing to 4.9 min.", "r²SCAN+SOC single point with band energies, 3 runs (36 atoms, 16 k-points, bands at 114 k-points): 5.5 to 13 min each on 16 vCPUs (Intel Xeon), summing to 26 min.", "BoltzTraP2, band interpolation and Boltzmann transport, 3 runs (36 atoms, 30 bands): from 19 s (238 irreducible k-points) to 21 s (450 irreducible k-points) on 4 vCPUs (AMD EPYC), summing to 61 s.", "BoltzTraP2, band interpolation and search for valleys (36 atoms, 30 bands, 114 irreducible k-points): 2 s on 4 vCPUs (Intel Xeon).", "Together these used 8.3 vCPU-hours."]}}